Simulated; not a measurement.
{"formula": "Cs2GeCl6", "space_group": "Fm-3m", "property": "doping limits", "method": {"name": "r²SCAN+rVV10 supercells of the charged native defects, at one k-point, corrected for their size, and set against HSE06's band edges", "program": "VASP 6.6.1, with our DFT code for the band edges and the permittivity, and pydefect 0.10.1 for the correction", "known_error": "Where two crystals' limits differed by 0.75 eV or more, the one with the lower value had reached the higher measured carrier density in 26 of 26 p-type pairs, mostly against three oxides, and 36 of 47 n-type ones, and in wide gaps the limits can be too hopeful by 0.7 eV or more."}, "notes": ["A limit is the Fermi level at which the first of these native defects costs nothing, and says nothing of whether a dopant dissolves or is shallow. The growth may be as rich in Cl as the element is at 0 K, and isn't limited by the hot gas.", "The remaining notes are on the crystal's structure and ground state.", "The gap of a halide in r²SCAN+rVV10 is typically 25 to 35% too narrow, by our tests."], "caution": "Some of these results are doubtful; see the notes after them.", "values": {"host_band_gap_eV": 3.46, "p_type_limit_above_valence_band_eV": 0.69, "n_type_limit_below_conduction_band_eV": -0.57, "growth_for_these_limits": "the best for each doping", "are_only_lower_bounds": true}, "structure": {"cell": {"a": 10.147}, "sites": [["Cs", "8c", 0.25, 0.25, 0.25], ["Ge", "4a", 0, 0, 0], ["Cl", "24e", 0.2281, 0, 0]], "relaxed_in": "r²SCAN+rVV10", "starting_structure": "a measured one from the Crystallography Open Database"}, "ground_state": {"method": "r²SCAN+rVV10", "program": "our DFT code", "energy_above_hull_meV_per_atom": 0, "magnetic_order": "none"}, "notes_on_the_results": {"notes": ["The limits are from vacancies of Cs, Ge and Cl; the vacancy of a whole GeCl₆ ion; interstitial Cs, Ge and Cl; the antisites Cl on Cs, Cl on Ge, Cs on Cl, Ge on Cl and Ge on Cs. Net charges are in brackets, with any spin. With its electrons paired, each is taken at its usual charges, or, if it has none, at growing charges of both signs, up to one that is too great for it, and beyond 4 only as far as its ions' full charges lead. Unpaired electrons are tried where one of those states has a level for them. A listed state needn't be the defect's stable one anywhere in the gap, and at a high charge may include carriers that the host traps beside it. No molecular ion was calculated as an interstitial. The supercell has 54 atoms, and its images lie 12.4 Å apart. There, at one mean-value k-point, away from Γ, VASP relaxed 73 defect structures with PBEsol, and then, with r²SCAN+rVV10, each defect's best at each charge that it held. A relaxation stops, often at its first step in the second functional, once it is predicted to gain under 4 meV more in the first or 8 meV in the second, and that gain is counted. One that runs out of steps may have up to 50 meV left. The size correction (after Kumagai and Oba) uses a static permittivity of 5.0.", "Aligned by the mean electrostatic potential, HSE06's valence-band top lies 0.61 eV below r²SCAN+rVV10's, and its conduction-band bottom 0.34 eV above r²SCAN+rVV10's, whose gap is 2.52 eV with the supercell's settings. The chemical potentials are bounded by the crystal's competing phases, calculated in our DFT code with r²SCAN+rVV10 at 0 K. Any lower form of its own formula is ignored.", "p-type limit: 0.69 eV, counted from the valence-band top into the gap. With the Fermi level there, interstitial Ge (4+) costs nothing. This is in the growth that favours p-type doping most, with chemical potentials, counted from the elements at 0 K, of −4.72 eV for Cs, −5.05 eV for Ge and −0.20 eV for Cl, in equilibrium with solid CsCl₃ (structure by analogy) and solid CsCl₄ (structure by analogy). The limit depends on how stable solid CsCl₃ really is, for which only a predicted structure was used.", "In that growth, with the Fermi level at the valence-band top, the formation energies, in the order in which the donors would pin it, are −2.75 eV for interstitial Ge (4+), −0.54 eV for interstitial Cl (+), −0.49 eV for the Cl vacancy (+), −0.71 eV for interstitial Ge (3+, spin 1/2), −0.96 eV for Ge on Cl (5+), −0.20 eV for Cs on Cl (2+), −0.03 eV for Ge on Cl (4+, spin 1/2), 0.27 eV for the GeCl₆ vacancy (2+), 0.68 eV for Ge on Cl (3+), 0.90 eV for interstitial Ge (2+), 0.79 eV for interstitial Cs (+), 3.23 eV for Ge on Cs (3+), 2.42 eV for Ge on Cs (2+, spin 1/2), 1.45 eV for Cl on Ge (+), 1.56 eV for Cl on Cs (+, spin 1/2), 1.70 eV for Cs on Cl (+, spin 1/2), 2.23 eV for Ge on Cs (+), 4.64 eV for Ge on Cl (2+, spin 1/2) and 4.63 eV for Ge on Cl (+). Where a defect costs more at a greater charge, by these energies it never takes that charge with the Fermi level in the gap. For a lower form of Ge on Cs (3+) there is only a rough estimate from PBEsol, by which it would pin the Fermi level later. Interstitial Ge (4+) has 6 Cl at 2.30 Å.", "n-type limit: −0.57 eV, counted from the conduction-band bottom into the gap, and so inside the band. Only with the Fermi level there would the Cl vacancy (−) and the Cs vacancy (−) cost nothing. In a gap this wide, the error in that edge leaves it open whether n-type doping is hindered. This is in the growth that favours n-type doping most, with chemical potentials, counted from the elements at 0 K, of −3.39 eV for Cs, −1.17 eV for Ge and −1.29 eV for Cl, in equilibrium with solid CsCl from the Materials Project.", "In that growth, with the Fermi level at the conduction-band bottom, the formation energies, in the order in which the acceptors would pin it, are 0.57 eV for the Cl vacancy (−), 0.57 eV for the Cs vacancy (−), 3.68 eV for Cl on Cs (4−, spin 1), 1.09 eV for interstitial Cl (−), 4.85 eV for the Ge vacancy (4−), 2.99 eV for Cl on Cs (2−), 4.54 eV for the Ge vacancy (3−, spin 1/2), 4.75 eV for Cl on Ge (3−), 7.98 eV for Cl on Ge (5−), 6.57 eV for Cl on Ge (4−, spin 1/2), 4.75 eV for Cl on Ge (2−, spin 1/2), 2.65 eV for Cl on Cs (−, spin 1/2) and 5.38 eV for Cl on Ge (−). Where a defect costs more at a greater charge, by these energies it never takes that charge with the Fermi level in the gap. Around the Cl vacancy (−), its nearest Ge (at first 2.32 Å away) moves about 0.1 Å inwards.", "HSE06 often falls short in a gap this wide. DD-RSH-CAM, a hybrid whose exact exchange follows the crystal's screening in r²SCAN, puts the band edges 5.5 eV apart, by our DFT code and without spin–orbit coupling. With its edges in place of HSE06's, the same defects would give a p-type limit of 1.96 eV and an n-type limit of 0.19 eV. In our tests on four oxides and nitrides, published n-type limits lay within about 0.2 eV of DD-RSH-CAM's, and three p-type ones between the two hybrids'.", "Interstitial Ge (5+), Cl on Cs (2+), Cl on Ge (3+), Cl on Ge (2+), Cs on Cl (4+), Cs on Cl (3+) and Ge on Cs (4+) are left out, since each doesn't hold that charge here, and takes electrons from the valence band or from distant atoms. Cl on Cs (3−), Cs on Cl (2−), Cs on Cl (−) and Ge on Cl (−) are left out, since each doesn't hold that charge here, and gives electrons to the conduction band or to distant atoms. Whether a defect holds a charge was tested only in PBEsol or r²SCAN, so a state that is left out might be held with the Fermi level between r²SCAN's band edge and HSE06's. The n-type limit lies beyond r²SCAN's own band edge, so such a state could pin the Fermi level sooner. One of the runs for Cl on Cs (4−, spin 1) gave no usable energy, so a cheaper form may have been missed. A hole or an electron in a wide orbital that is made of a band's own states is taken to move with that band's edge from r²SCAN to HSE06. The formation energies above include that change, which is 0.61 eV for Cl on Cs (+, spin 1/2).", "A self-trapped electron in the perfect crystal, which isn't counted here, costs nothing with the Fermi level 0.39 eV below the conduction-band bottom, so by this method it pins the Fermi level there first."]}, "run_times": {"this_property": ["Our DFT code, r²SCAN single point, 2 runs (9 atoms): 6 s (4×4×4 k-mesh) and 7 s (6×6×6 k-mesh) on 4 vCPUs (AMD EPYC).", "Our DFT code, r²SCAN single point with band energies, 2 runs (9 atoms, 4×4×4 k-mesh): 6 s (bands at 20 k-points) and 6 s (bands at 2 k-points) on 4 vCPUs (AMD EPYC).", "Our DFT code, HSE06 single point (9 atoms, 4×4×4 k-mesh): 11 s on 16 vCPUs (AMD EPYC).", "Our DFT code, r²SCAN single point with band energies (9 atoms, 4×4×4 k-mesh, bands at 4 k-points): 7 s on 4 vCPUs (Intel Xeon).", "Our DFT code, r²SCAN DFPT Γ-point phonons, permittivity and Born charges with their ground state (9 atoms, 4×4×4 k-mesh, further k-points of its own for the field's response): 11 s on 16 vCPUs (AMD EPYC).", "pydefect, finite-size charge corrections, 106 runs: 1 to 4 s each on 4 vCPUs, summing to 4.1 min.", "Our DFT code, r²SCAN DFPT permittivity and Born charges with their ground state (9 atoms, 4×4×4 k-mesh, further k-points of its own for the field's response): 16 s on 4 vCPUs (AMD EPYC).", "Our DFT code, RPA@r²SCAN dielectric matrix at one q-point with its ground state (9 atoms, 4 k-points, 1,090 empty bands, 150 eV screening cutoff): 34 s on 16 vCPUs (Intel Xeon).", "Our DFT code, DD-RSH-CAM single point (9 atoms, 4×4×4 k-mesh): 36 s on 16 vCPUs (Intel Xeon).", "Its runs, timed or not, include those on the perfect crystal, and any on an element, but not those behind its hull of competing phases."]}}